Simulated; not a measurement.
{"formula": "CuAlS2", "space_group": "I-42d", "property": "relaxed structure and formation energy", "method": {"name": "r²SCAN", "program": "dft", "known_error": "On compounds other than oxides and halides in our tests, it missed measured formation enthalpies by 0.06 eV per atom and volumes by 1.6% on average. Its competing phases and elements may have used one too. Put on one zero, their energies agreed within 0.13 meV per atom in nine of ten, but about one magnetic run in fifty ended in another state."}, "notes": ["A learned potential took the relaxation's first steps, and DFT finished it. No distortion of lower symmetry was looked for, except any that an order of spins or orbitals brings, so the crystal may be unstable against one.", "The hull is built from a list of measured and predicted phases of these elements, in the same method. Most of those were relaxed by a learned potential and then loosely by DFT, which in a few left the potential's cell as it was.", "In our tests the cohesive energies of 22 transition metals missed by 0.4 eV per atom on average, and a compound carries its elements' errors in proportion.", "The formation energy is relative to fcc Cu, fcc Al and orthorhombic S₈.", "r²SCAN puts Cu's and Ag's filled d levels too high, so such a compound's gap is typically 0.6 to 1.1 eV too narrow, and can close."], "values": {"formation_energy_eV_per_atom": -0.971, "energy_above_hull_meV_per_atom": 0, "cohesive_energy_eV_per_atom": 4.32, "band_gap_eV": 2.28, "gap_is_direct": true, "least_direct_gap_eV": 2.28, "density_g_per_cm3": 3.5, "volume_Å3_per_atom": 18.36, "magnetic_order": "none", "dimensions_of_bonding": 3, "is_polar": false, "nearest_neighbours_Å": {"Al–S": 2.26, "Cu–S": 2.31}, "neighbours": {"Cu": "4 S at 2.31 Å [CuS₄ tetrahedron]", "Al": "4 S at 2.26 Å [AlS₄ tetrahedron]", "S": "2 Al at 2.26 Å and 2 Cu at 2.31 Å"}, "shortest_distances_of_other_pairs_Å": {"Cu–Cu": 3.72, "Cu–Al": 3.72, "Al–Al": 3.72}, "lowest_mixture_of_other_formulas": [{"formula": "CuAl5S8", "space_group": "F-43m", "share_of_atoms": 0.5, "formation_energy_eV_per_atom": -1.177, "structure_is_from": "the Materials Project"}, {"formula": "Cu2AlS3", "space_group": "Cc", "share_of_atoms": 0.429, "formation_energy_eV_per_atom": -0.747, "structure_is_from": "Alexandria"}, {"formula": "Cu", "share_of_atoms": 0.071}], "energy_above_that_mixture_meV_per_atom": -62}, "measured": ["Measured at an unlisted temperature: a = 5.334 Å and c = 10.444 Å (Brandt et al., Solid State Communications, 1973; COD 9009930). The relaxed volume is 1.2% smaller. In the measured cell, the relaxed fractional coordinates put every atom within 0.06 Å of its measured place.", "The measured band gap is 3.55 eV, as the free exciton's energy, at 10 or 77 K, by photoluminescence, on a single crystal, taken here to be of the form with space group I-42d (Shirakata et al., Japanese Journal of Applied Physics, 1992).", "The measured bulk modulus is 99 GPa, at 300 K, by x-ray diffraction (quoted by Yu et al., Chalcogenide Letters, 2019).", "The measured highest Raman-active phonon that isn't an LO mode is 446 cm⁻¹, at room temperature, by Raman scattering, on a single crystal (Bairamov et al., Journal of Applied Physics, 1996).", "The measured static permittivity is 7.78, a mean over directions (quoted by Petousis et al., Scientific Data, 2017).", "A measured gap includes the effects of vibrations and of spin–orbit coupling, which usually narrow it, and an optical one is lower again by the exciton's binding. Where the gap is indirect, a value that isn't said to be direct or indirect may be the lowest direct gap.", "Measured: band gap 3.49 eV (chalcopyrite, 300 K, direct, electroreflectance).", "Measured: band gap 3.49 eV (300 K, optical).", "Measured: band gap 3.46 eV (chalcopyrite).", "Measured: band gap 3.5 eV (chalcopyrite, 298 K).", "Measured: band gap 3.5 eV (optical absorption and thermoreflectance).", "Measured: density 3.47 g/cm³ (chalcopyrite).", "Measured: density 3.45 g/cm³.", "Measured: volume 18.38 Å³/atom (diffraction)."], "structure": {"cell": {"a": 5.295, "c": 10.475}, "sites": [["Cu", "4a", 0, 0, 0], ["Al", "4b", 0, 0, 0.5], ["S", "8d", 0.2569, 0.25, 0.125]], "relaxed_in": "r²SCAN", "before_relaxation": {"source": "a measured one from the Crystallography Open Database", "space_group": "I-42d", "cell": {"a": 5.334, "c": 10.444}, "sites": [["Cu", "4a", 0, 0, 0], ["Al", "4b", 0, 0, 0.5], ["S", "8d", 0.268, 0.25, 0.125]]}}, "notes_on_the_results": {"notes": ["Through its 4 S, Cu shares corners with 4 Cu (Cu–S–Cu 108°) and 8 Al. Through its 4 S, Al shares corners with 8 Cu and 4 Al (Al–S–Al 111°).", "Learned potentials relaxed some other structures of this formula and put them higher, and DFT didn't calculate them. The nearest is in space group R3m, and is estimated to lie about 120 meV per atom higher.", "The relaxed crystal is itself among the listed phases, one from the Materials Project, and the Materials Project or the COD lists a sample in its space group.", "No moments survive from a start with parallel spins.", "The band gap is direct, at Γ."]}, "run_times": {"relaxation_and_ground_state": ["r²SCAN single point, 2 runs (8 atoms): 9 s (75 k-points, spin-polarised) and 10 s (245 k-points) on 4 vCPUs (AMD EPYC).", "r²SCAN relaxation (8 atoms, 75 k-points, 4 steps): 9 s on 4 vCPUs (AMD EPYC).", "r²SCAN single point with band energies, 2 runs (8 atoms, 75 k-points): 6 s (bands at 11 k-points) and 11 s (bands at 61 k-points) on 4 vCPUs (AMD EPYC).", "Together these used 3.0 vCPU-minutes."]}}